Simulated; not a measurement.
{"material": "amorphous SiO₂/largely crystalline HfO₂ with an oxide layer of 75% Ba and 25% Tb", "family": "dipole layers between amorphous silica and largely crystalline hafnia", "design": {"dopant": "Tb", "codopant": "Ba", "share": 75}, "added_cations_1e14_per_cm2": {"Ba": 5.44, "Tb": 1.81}, "method": "Learned potentials made this structure. NEP89 quenched the two films, and PET-MAD relaxed them, and then, with every mass set to 25 u, melted the middle of the stack at 5000 K, held it at 3200 K for 4.5 ps, cooled it to 1400 K in 9 ps and then to 100 K, and relaxed it. r²SCAN in our DFT code at 500 eV (PAW, Γ point, dipole correction) then relaxed it for up to 12 steps, towards 0.12 eV/Å. Atoms tagged 0 stayed where the potentials put them, and those tagged 2 moved as one body. The undoped stacks' and crystalline oxides' values were calculated beforehand in our DFT code, with the same PAW files. A threshold shift is the vacuum step of a blank, which is the same stack with a layer of HfO₂, less this stack's. The learned potential is poor for open 4f shells, so it melted Y in place of Tb, and only the DFT relaxation tells the two apart. There Tb is trivalent, with its 4f electrons held in the core, so their levels are left out of the gap.", "check_against_measurements": "This method missed its check: for six elements, differences between mean shifts were 0.32 V off, where 0.25 was allowed and predicting no change gives 0.44. That supports a large change's direction, and not its size. The other quantities are unchecked. No measured shift was compared for Ba. No measured shift was compared for Tb.", "limits": "There is no silicon channel, gate metal or fixed charge, and the layer was put at the interface by hand. The potentials have no explicit long-range electrostatics. PET-MAD's energies favour large dipoles more than r²SCAN's do, so it probably exaggerates differences between layers. The slab's free faces can set its gap. The melt's height is fixed by an assumed volume for each oxide, which the added thickness mostly repeats.", "note": "This is one small glass. Its step scatters from glass to glass by 0.6 to 1.2 V, depending on the layer, so only the mean of many is a prediction. A state's shares are as our DFT code divides it among the atoms, and another division would give other shares.", "caution": "Some of these results are doubtful; see the notes after them.", "zero_of_the_shifts": "The blank only adds HfO₂ to HfO₂, which should shift nothing, yet its vacuum step lies 0.26 ± 0.05 V from that of the stack with no layer, for an unknown cause. So the zero of these shifts is unsure by about that much, and those from the blank were mostly more negative than the measured ones.", "threshold_shift_of_all_cells_V": {"mean": -1.059, "standard_error": 0.084, "cells": 127, "mean_from_the_stack_with_no_layer": -0.798}, "r2SCAN": {"vacuum_step_hafnia_less_silica_eV": -0.756, "slab_gap_eV": 4.089, "highest_filled_state_shares": {"Si": 0.0, "O": 0.91, "Hf": 0.03, "Tb": 0.0, "Ba": 0.05}, "lowest_empty_state_shares": {"Si": 0.11, "O": 0.67, "Hf": 0.01, "Tb": 0.03, "Ba": 0.18}, "threshold_shift_V": -1.645, "largest_force_left_eV_per_angstrom": 0.117, "dopants": {"Ba": {"effective_coordination_number": 4.61, "oxygen_bond_angstrom": 2.671, "share_of_its_oxygens_on_Si": 0.71, "share_of_its_oxygens_on_Hf": 0.42}, "Tb": {"effective_coordination_number": 4.49, "oxygen_bond_angstrom": 2.214, "share_of_its_oxygens_on_Si": 0.8, "share_of_its_oxygens_on_Hf": 0.3}}, "Si_O_Si_bridges": 40, "oxygens_on_one_Si": 16, "O_O_bonds": 0}, "structure_from_the_learned_potentials": {"cell_angstrom": [10.5, 10.5, 30.0], "elements": "Si O O O O O Si Si Si O O Si O O O O Si O Si O O Si Si O O O Si O O Si O O Si Si O Si O Si O O Si Si Si O O O O O Si O O O O O O O O O Si O O O Si O Si O Si O O O Si O Hf Hf Hf O O O O O O O O O O O O Hf Hf Hf O O Hf Hf Hf O Hf Hf O Hf Hf O O O O O Hf O O O Hf Hf O Hf O O O Hf O Hf O O O O O O O O Hf O O O O O O Hf Hf Hf O Hf O O O O O Tb Ba Ba Ba O Tb O Ba O O Ba O Ba O O O", "tags": "11100010111010010101100000010100011110001100100101010010101101101001010122221122211221111112112221212121112211112111221221111222221221212221112211111111111111111", "positions_angstrom": [[8.113, 5.697, 11.438], [8.868, 5.246, 10.032], [1.076, 10.497, 13.232], [1.648, 9.165, 5.78], [3.771, 7.743, 5.402], [7.476, 1.032, 6.043], [2.565, 9.978, 13.872], [8.667, 5.42, 8.457], [4.751, 6.321, 16.475], [6.506, 1.05, 10.53], [7.572, 7.219, 11.414], [5.131, 8.196, 6.19], [0.382, 7.248, 13.494], [7.151, 5.95, 8.337], [3.136, 3.356, 7.346], [3.89, 3.623, 13.426], [9.757, 3.975, 6.434], [6.863, 4.78, 11.875], [4.71, 3.02, 7.318], [3.237, 5.047, 11.502], [1.946, 4.581, 9.314], [0.182, 9.459, 6.396], [2.316, 7.725, 6.099], [6.136, 0.165, 8.066], [9.752, 8.157, 6.059], [8.655, 4.036, 7.623], [6.038, 0.501, 6.506], [1.354, 4.759, 13.225], [9.465, 2.635, 5.629], [2.29, 5.749, 10.38], [4.958, 1.707, 6.38], [1.26, 6.576, 5.68], [10.224, 6.617, 6.244], [2.713, 1.804, 15.849], [3.354, 9.724, 12.508], [2.577, 3.9, 12.516], [3.623, 3.137, 15.936], [5.891, 5.716, 7.348], [1.317, 1.88, 8.647], [0.708, 3.971, 7.151], [5.421, 1.128, 9.348], [10.264, 1.332, 15.748], [0.189, 0.71, 8.806], [9.818, 6.382, 7.816], [2.13, 2.576, 11.789], [0.458, 9.828, 7.972], [9.933, 0.17, 5.681], [3.247, 6.302, 17.125], [9.016, 1.282, 6.397], [8.826, 10.101, 12.832], [6.062, 6.858, 6.174], [0.158, 0.307, 10.333], [9.345, 1.273, 8.018], [4.539, 5.926, 8.239], [3.973, 0.536, 9.719], [2.402, 7.455, 7.709], [9.343, 5.35, 12.494], [9.585, 5.311, 5.506], [10.004, 0.102, 13.725], [3.246, 7.09, 10.038], [4.741, 8.423, 7.76], [3.257, 0.828, 14.635], [0.353, 5.97, 12.591], [5.104, 2.772, 8.862], [4.642, 3.824, 14.852], [5.697, 9.625, 5.683], [1.774, 3.389, 8.216], [0.932, 6.258, 11.063], [5.662, 4.224, 6.748], [5.337, 7.788, 16.108], [3.788, 7.325, 8.516], [6.128, 3.279, 14.835], [4.434, 4.541, 24.158], [7.934, 9.794, 24.176], [6.183, 1.877, 23.061], [7.934, 0.762, 22.783], [2.648, 9.922, 20.77], [9.673, 7.432, 20.839], [6.185, 8.5, 24.545], [4.434, 3.288, 22.573], [7.937, 8.543, 22.59], [7.87, 7.538, 18.928], [0.954, 7.532, 18.853], [6.181, 5.689, 24.59], [6.18, 0.443, 24.597], [2.605, 7.373, 20.89], [6.245, 2.11, 20.965], [2.572, 6.272, 19.103], [4.38, 8.708, 20.459], [6.344, 6.201, 19.291], [6.262, 7.431, 20.984], [4.434, 0.761, 22.776], [9.721, 6.164, 19.049], [0.997, 3.618, 20.382], [4.433, 9.796, 24.173], [0.933, 0.762, 22.776], [0.933, 4.543, 24.163], [7.952, 3.524, 20.468], [4.436, 8.541, 22.589], [6.286, 0.817, 18.912], [7.932, 4.541, 24.161], [0.988, 2.213, 19.002], [2.683, 0.446, 24.594], [7.785, 2.253, 18.893], [6.113, 9.886, 20.367], [2.971, 4.597, 20.197], [2.685, 7.131, 23.07], [9.68, 3.249, 24.536], [9.623, 2.156, 20.857], [10.21, 10.183, 15.363], [4.498, 3.242, 20.524], [0.88, 8.836, 20.46], [9.686, 8.502, 24.546], [7.974, 8.86, 20.476], [9.746, 4.65, 20.625], [0.94, 5.01, 18.804], [7.934, 6.017, 22.778], [9.683, 1.88, 23.065], [5.829, 5.524, 17.395], [9.685, 7.132, 23.071], [2.685, 5.69, 24.591], [4.006, 9.738, 18.719], [8.131, 10.176, 18.805], [9.427, 6.276, 17.062], [2.693, 2.14, 20.934], [2.685, 3.25, 24.528], [0.929, 3.289, 22.579], [9.684, 0.445, 24.598], [2.684, 1.878, 23.059], [7.933, 3.29, 22.576], [4.494, 1.937, 19.003], [9.683, 5.69, 24.591], [0.935, 6.014, 22.777], [4.504, 7.113, 19.178], [0.934, 8.54, 22.589], [9.731, 0.962, 19.182], [0.933, 9.796, 24.172], [6.184, 7.132, 23.069], [6.182, 3.248, 24.53], [2.615, 0.815, 19.236], [6.015, 4.609, 20.46], [9.493, 1.597, 17.089], [4.435, 6.014, 22.772], [2.684, 8.502, 24.543], [2.826, 0.88, 17.142], [2.337, 0.586, 11.08], [1.074, 6.795, 15.771], [8.221, 9.487, 10.462], [7.242, 2.399, 12.589], [2.646, 8.886, 15.036], [4.215, 9.659, 16.576], [6.072, 0.175, 17.049], [7.982, 3.936, 16.619], [1.155, 2.162, 15.633], [9.574, 1.681, 14.26], [7.989, 8.758, 16.608], [9.682, 9.992, 20.75], [5.194, 6.664, 12.47], [4.619, 5.474, 15.045], [7.989, 4.951, 18.965], [0.86, 10.222, 18.893]]}, "structure_after_r2SCAN": {"cell_angstrom": [10.5, 10.5, 30.0], "elements": "Si O O O O O Si Si Si O O Si O O O O Si O Si O O Si Si O O O Si O O Si O O Si Si O Si O Si O O Si Si Si O O O O O Si O O O O O O O O O Si O O O Si O Si O Si O O O Si O Hf Hf Hf O O O O O O O O O O O O Hf Hf Hf O O Hf Hf Hf O Hf Hf O Hf Hf O O O O O Hf O O O Hf Hf O Hf O O O Hf O Hf O O O O O O O O Hf O O O O O O Hf Hf Hf O Hf O O O O O Tb Ba Ba Ba O Tb O Ba O O Ba O Ba O O O", "tags": "11100010111010010101100000010100011110001100100101010010101101101001010122221122211221111112112221212121112211112111221221111222221221212221112211111111111111111", "positions_angstrom": [[8.242, 5.614, 11.485], [8.923, 5.244, 10.024], [1.122, 10.562, 13.377], [1.648, 9.165, 5.78], [3.771, 7.743, 5.402], [7.476, 1.032, 6.043], [2.646, 10.131, 14.014], [8.667, 5.42, 8.457], [4.821, 6.411, 16.692], [6.546, 1.044, 10.539], [7.666, 7.129, 11.518], [5.131, 8.196, 6.19], [0.496, 7.122, 13.666], [7.151, 5.95, 8.337], [3.136, 3.356, 7.346], [4.088, 3.807, 13.508], [9.757, 3.975, 6.434], [7.016, 4.656, 11.92], [4.71, 3.02, 7.318], [3.346, 4.988, 11.466], [1.937, 4.564, 9.341], [0.182, 9.459, 6.396], [2.316, 7.725, 6.099], [6.136, 0.165, 8.066], [9.752, 8.157, 6.059], [8.655, 4.036, 7.623], [6.038, 0.501, 6.506], [1.49, 4.661, 13.241], [9.465, 2.635, 5.629], [2.344, 5.718, 10.41], [4.958, 1.707, 6.38], [1.26, 6.576, 5.68], [10.224, 6.617, 6.244], [2.734, 1.908, 16.02], [3.444, 9.876, 12.654], [2.758, 3.881, 12.562], [3.576, 3.292, 16.034], [5.891, 5.716, 7.348], [1.317, 1.88, 8.647], [0.708, 3.971, 7.151], [5.454, 1.127, 9.36], [10.284, 1.319, 15.942], [0.189, 0.71, 8.806], [9.818, 6.382, 7.816], [2.414, 2.497, 11.895], [0.458, 9.828, 7.972], [9.933, 0.17, 5.681], [3.304, 6.424, 17.314], [9.016, 1.282, 6.397], [8.9, 10.138, 12.952], [6.062, 6.858, 6.174], [0.154, 0.311, 10.337], [9.345, 1.273, 8.018], [4.539, 5.926, 8.239], [4.017, 0.506, 9.734], [2.402, 7.455, 7.709], [9.481, 5.272, 12.514], [9.585, 5.311, 5.506], [10.056, 0.139, 13.881], [3.261, 7.078, 10.038], [4.741, 8.423, 7.76], [3.285, 0.996, 14.769], [0.481, 5.888, 12.702], [5.104, 2.772, 8.862], [4.698, 3.926, 15.027], [5.697, 9.625, 5.683], [1.774, 3.389, 8.216], [1.049, 6.253, 11.18], [5.662, 4.224, 6.748], [5.434, 7.872, 16.352], [3.788, 7.325, 8.516], [6.161, 3.316, 15.068], [4.515, 4.641, 24.384], [8.015, 9.894, 24.402], [6.265, 1.977, 23.287], [8.015, 0.862, 23.01], [2.731, 10.029, 20.983], [9.756, 7.527, 21.058], [6.267, 8.6, 24.771], [4.516, 3.388, 22.799], [8.019, 8.643, 22.817], [7.935, 7.634, 19.156], [1.044, 7.632, 19.064], [6.263, 5.789, 24.817], [6.262, 0.543, 24.823], [2.685, 7.466, 21.106], [6.325, 2.199, 21.179], [2.653, 6.368, 19.317], [4.457, 8.81, 20.685], [6.414, 6.295, 19.518], [6.34, 7.522, 21.206], [4.515, 0.861, 23.002], [9.799, 6.252, 19.283], [1.081, 3.71, 20.602], [4.515, 9.896, 24.399], [1.015, 0.862, 23.003], [1.015, 4.643, 24.389], [8.028, 3.613, 20.694], [4.518, 8.641, 22.816], [6.359, 0.915, 19.158], [8.014, 4.641, 24.388], [1.047, 2.312, 19.212], [2.765, 0.546, 24.82], [7.862, 2.356, 19.104], [6.182, 9.982, 20.609], [3.063, 4.696, 20.406], [2.767, 7.231, 23.296], [9.762, 3.349, 24.762], [9.695, 2.245, 21.08], [10.266, 10.174, 15.51], [4.575, 3.343, 20.754], [0.971, 8.928, 20.683], [9.768, 8.602, 24.773], [8.047, 8.951, 20.711], [9.825, 4.738, 20.846], [1.02, 5.107, 19.04], [8.016, 6.117, 23.004], [9.764, 1.98, 23.291], [5.874, 5.597, 17.629], [9.767, 7.232, 23.297], [2.767, 5.79, 24.817], [4.102, 9.863, 18.941], [8.189, 10.271, 19.063], [9.5, 6.384, 17.295], [2.768, 2.237, 21.146], [2.766, 3.35, 24.755], [1.011, 3.389, 22.805], [9.766, 0.545, 24.824], [2.765, 1.978, 23.286], [8.015, 3.39, 22.802], [4.576, 2.053, 19.217], [9.765, 5.79, 24.817], [1.017, 6.114, 23.003], [4.582, 7.228, 19.389], [1.016, 8.64, 22.815], [9.812, 1.037, 19.418], [1.015, 9.896, 24.398], [6.266, 7.232, 23.296], [6.264, 3.348, 24.756], [2.695, 0.924, 19.445], [6.088, 4.703, 20.682], [9.516, 1.545, 17.288], [4.517, 6.114, 22.998], [2.765, 8.602, 24.769], [2.925, 1.017, 17.328], [2.382, 0.533, 11.113], [1.101, 7.118, 16.027], [8.278, 9.458, 10.602], [7.133, 2.302, 12.772], [2.731, 9.053, 15.19], [4.307, 9.761, 16.796], [6.161, 0.273, 17.274], [8.031, 4.005, 16.867], [1.154, 2.178, 15.84], [9.584, 1.678, 14.46], [8.025, 8.853, 16.868], [9.775, 10.083, 20.969], [5.323, 6.456, 12.556], [4.722, 5.568, 15.255], [8.064, 5.05, 19.198], [0.951, 10.311, 19.1]]}, "notes_on_the_results": {"known_limit": "Where our DFT code holds a lanthanide's 4f shell in the core, it uses pslibrary's PAW files with an added f projector. That projector was set by agreement with VASP, so a repeat in VASP isn't wholly independent. "}, "run_times": ["melt and quench of 2 cells with the learned potential PET-MAD, 64 runs (161 atoms): 2,252 to 5,806 s each on 4 vCPUs (AMD EPYC, Intel Xeon).", "r²SCAN relaxation in our DFT code, 127 runs (161 atoms): 147 to 1,047 s each on 16 vCPUs (AMD EPYC, Intel Xeon).", "HSE06 single point in our DFT code, 4 runs (161 atoms): 501 to 868 s each on 16 vCPUs (AMD EPYC, Intel Xeon)."]}